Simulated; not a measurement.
{"title": "A matched pair for the selective deposition of Mo: MoO₂Cl₂, with aniline as the inhibitor, on Ir(111) and on HfO₂", "precursor": "MoO₂Cl₂ [dichlorodioxomolybdenum]", "inhibitor": "aniline", "co-reactant": "H₂ [hydrogen]", "series": ["Selective deposition: MoO₂Cl₂ [dichlorodioxomolybdenum], after aniline, on two surfaces. The first is each member in turn, and the second is amorphous HfO₂ with 6.7 OH per nm²"], "method": "Plane-wave PAW DFT, on periodic slabs. Learned potentials quenched any glass and proposed the poses and paths, and r²SCAN+rVV10 refined the lowest, so it gives the structures, bond lengths and charges. The other functionals' energies are single points on those structures, with hybrids only where the slab has a gap. A lower pose or path may exist, and only a few sorts of first reaction were searched. On a layer those were up to three sorts at what is left of the surface, and one attack on the inhibitor.", "known_errors": "Such calculations failed our test of whether they predict a measured selectivity. A kinetic rule, which we fixed beforehand, turned their energies into a call of growth on one surface, on the other, or with no selectivity. It was right for 22 of 50 published cases (44%), where always saying “no selectivity” is right for 25. Of the 25 selective cases it got 6 and had 3 backwards, and it called 9 of the other 25 selective. Where all the functionals agreed it was right for 19 of 38. On 24 further cases it got 11, as does that same guess. This tests the slabs, the energies and that rule together, and says nothing of any one energy's accuracy. The simpler comparisons of rates that are given here weren't tested themselves, and neither they nor the methods' agreement should be read as a forecast of whether or where a film grows. Each surface is one small, ideal patch, which is taken to stay as it is. A rate is that of the most reactive site that was found, however scarce, so a face with few such sites can seem as reactive as one with many. Steps, grain boundaries, dirt, later reactions, the precursor's decomposition in the gas and the growth of nuclei are left out, so a ratio of first steps' rates isn't a film's selectivity. This method's transition states missed our check against measurements: r²SCAN+rVV10 put 18 of 19, mostly of small molecules on silicon and metals, lower against the gas than experiments do, and was off by 0.38 eV on average (76% of their mean size, or 3.7 decades in a rate at 250 °C), and rev-vdW-DF2 by 0.30 eV (59%). A second check judged r²SCAN+rVV10's mean errors by pass marks that we fixed beforehand. Its measurements are mostly of small molecules, and its desorptions mostly of weakly bound ones, near 200 K. The 55 free-energy barriers to desorption from metals were 22% off, mostly too high, which passes, but is no better than guessing one value for all (rev-vdW-DF2 was 30% off, mostly too low, and misses). Without Au and Ag r²SCAN+rVV10's error is 32%, which would miss. The 31 on bare oxides and graphite were 18% off, which passes (rev-vdW-DF2 was 29% off, and misses). The 20 prefactors of desorption were 1.5 decades off, mostly too high, which only just passes, but is no better than guessing one value for all. The 16 free-energy barriers to a first reaction on metals were 26% off, mostly too low, which misses (rev-vdW-DF2 was 26% off, mostly too low, and misses). The 14 free-energy barriers to a layer's decomposition on metals were 51% off, mostly too high, which misses, and is no better than guessing one value for all (rev-vdW-DF2 was 50% off, and misses). The worst was four times too high, in a perfect layer that left its fragments no free site, and 3 more layers gave no value. The 10 chances that a precursor reacts at a collision were 4.2 decades off, too high in 8, which misses, and is no better than guessing one value for all (rev-vdW-DF2 was 4.0 decades off, too high in 8, and misses). About half of those references are our estimates from the dose that saturates a face, whereas the calculation is for its best site. The 12 chances that H₂ or CH₄ reacts at a collision with a metal were 1.6 decades off, too high in 12, which passes (rev-vdW-DF2 was 1.0 decades off, too high in 10, and passes). The 43 full layers' densities were 27% off, which misses. On metals the outcome was right for 42 of 43 molecules that react on heating, and 18 of 27 that leave whole, which misses. Another 5 of its slowest cases hadn't ended. No rate was checked for a precursor of Mo, Ru or Hf, on a native oxide, or for any precursor on a layer. ", "definitions": "Energies are electronic ones, in eV, with no zero-point term. A binding energy, a top and a reaction energy count from the surface and the molecule apart, and are negative where they lie lower. A reaction's top is its highest saddle, or what stands in for one, and its products may lie higher still. Its barrier is that top above the whole molecule's bound state, as it's given. No barrier was searched between that state and the gas or a path's start, so the desorption barrier is taken as the binding's size. A reaction's values are those of the site where its path was followed, and its product may lie lower at another. A table of the fastest reaction's rates takes each method's own fastest at each temperature. But on a layer each reaction's way in from the gas was followed too, and gives the top where it's the harder step. A layer's loss counts from the intact layer, with any co-reactant apart. It's that of one of the better-held molecules, so a weaker one may go sooner, and the last ones later. A method that has no value for it is given r²SCAN+rVV10's in the fates. Those and the uptakes are a freshly dosed layer's, before any co-reactant. A star marks what is bound to the surface, and ·H a molecule or ligand that has taken up a hydrogen.", "rates": {"about": "Rates are by transition-state theory, from each named method's energies on r²SCAN+rVV10's structures, with a value for each temperature. The spread is the range of the methods' logarithms. rev-vdW-DF2 and optB88-vdW are close kin, so their agreement shows little. Gases are ideal, with their translation, rigid rotation, symmetry number and spin. Calculated vibrations are r²SCAN+rVV10's harmonic ones, of the whole molecule and of the surface's light atoms that it engages. A small imaginary one counts as real, and any under 50 cm⁻¹ is raised to that. Vibrations from the clean face are r²SCAN+rVV10's harmonic ones for the same sort of state without the inhibitor, so they leave out any entropy that crowding takes. Estimated vibrations come from a rule of ours, which turns a gas's rigid motions into soft vibrations and is fitted to calculated ones, so their prefactors are only typical ones. On 919 calculated states, most of them outside that fit, it misses the free energy's thermal part by 12% on average (about 13-fold in a rate at 280 °C), and by far more with bulky ligands, so it's shifted to match a like calculated state where there is one. Every site is taken to cover 0.2 nm², to match the calculated one, to ignore its neighbours and to trap each molecule that strikes it while it's empty. Desorption follows from that by detailed balance. “At once” marks a constant over kT/h, about 10¹³ s⁻¹, where this theory fails and no spread is given. A reaction's rate is how fast an unreacted site is converted for good, if that were its only reaction. A product can fall back until its by-product leaves, or until a further step uses it up, which is assumed to take a second. Only the time that a site spends unreacted is counted, so a rate can exceed that step's. A reaction with no barrier, whose product lies below the bound molecule, is taken straight from the gas, with no wait as that molecule, so its rate is an upper limit. A layer's group that leaves as a molecule counts as lost only once it's in the gas. An H atom that splits off an arriving molecule on a metal is assumed not to return. The rate includes the wait for a molecule, so it can't exceed the collisions, and methods that all reach that limit may still differ on the barrier. Tunnelling, other conformers and a weakly bound molecule's free gliding are left out, so the spread isn't the whole error. These are single steps on an ideal face, and not rates of growth.", "celsius": [250, 400, 550], "pressures_Pa": {"precursor": 10, "inhibitor": 100, "co-reactant": 100}}, "surfaces": {"Ir(111)": {"is": "bare Ir(111)", "work_function_eV": {"r²SCAN+rVV10": 5.63}}, "HfO₂": {"is": "amorphous HfO₂ with 6.7 OH per nm²", "note": "This is one patch of 1.2 nm² of one glass, whose sites differ from each other and from other patches'.", "slab's_band_edges_from_the_vacuum_eV": {"r²SCAN+rVV10": {"highest_filled": -5.69, "lowest_empty": -1.4}, "HSE06-D3(BJ)": {"highest_filled": -6.39, "lowest_empty": -1.07}}}}, "precursor_on_the_clean_surfaces": {"Ir(111)": {"cell": "1.02 nm², 64 atoms before the gas, 3×3 k-points and 570 eV", "doubts": ["Some of these results are doubtful; see the notes after them."], "whole_molecule": {"held_by": "3 bonds between its Mo and the face's Ir, 2 bonds between its Cl and the face's Ir and 1 bond between its O and the face's Ir", "shortest_distances_Å": {"its Mo to the face's Ir": 2.45, "its Cl to the face's Ir": 2.38, "its O to the face's Ir": 2.05}, "its_most_stretched_bond": "Mo–Cl, by 21%", "bader_charge_of_the_bound_molecule_e": -0.43, "binding_energy_eV": {"r²SCAN+rVV10": -2.33, "rev-vdW-DF2": -1.79, "optB88-vdW": -1.77, "spread": "0.56 eV (24%)"}, "vibrations": "calculated", "desorption": {"log10_prefactor_per_second_at_400_C": 17.7, "log10_rate_constant_per_second": {"r²SCAN+rVV10": [-3.5, 4.3], "rev-vdW-DF2": [1.7, 5.3, 7.6], "optB88-vdW": [2.0, 5.5, 7.7]}}}, "fastest_reaction_by_r²SCAN+rVV10_at_400_C": {"equation": "MoO₂Cl₂ → MoO₂Cl* + Cl*", "doubts": ["Some of these results are doubtful; see the notes after them."], "sort": "scission of its Mo–Cl bond", "lengths_at_its_top_Å": {"Mo–Cl, parting": 3.6}, "bader_charge_of_the_gas's_atoms_at_its_end_e": -0.54, "barrier_eV": "Its top lies below the bound state that is given.", "reaction_energy_eV": {"r²SCAN+rVV10": -2.62, "rev-vdW-DF2": -1.99, "optB88-vdW": -1.92, "spread": "0.70 eV (27%)"}, "vibrations": "calculated", "notes_on_the_results": {"doubts": ["By r²SCAN+rVV10 at 400 °C its product mostly falls back, so its rate rests on the assumed further step, and would be higher if that is quicker, as when its parts move apart on the metal or one of them desorbs.", "One of its bonds parts where no saddle was located, so its saddle is that of another stage."]}}, "log10_rate_of_the_fastest_reaction_per_site_per_second": {"r²SCAN+rVV10": [3.2, 2.6, 1.8], "rev-vdW-DF2": [2.4, 0.8, -1.8], "optB88-vdW": [0.2, -2.2]}, "notes_on_the_results": {"doubts": ["The bound molecule has a bond far longer than in the gas (Mo–Cl, by 21%), so it's only loosely called whole."]}}, "HfO₂": {"cell": "1.19 nm², 105 atoms before the gas, 1×1 k-points and 540 eV", "doubts": ["Some of these results are doubtful; see the notes after them."], "whole_molecule": {"held_by": "2 bonds between its Mo and the face's O, 1 bond between its O and the face's Hf, 1 hydrogen bond between its Cl and the face's H and 1 hydrogen bond between its O and the face's H", "shortest_distances_Å": {"its Mo to the face's O": 2.07, "its O to the face's Hf": 2.21, "its Cl to the face's H": 2.14}, "its_most_stretched_bond": "Mo–Cl, by 9%", "bader_charge_of_the_bound_molecule_e": -0.22, "binding_energy_eV": {"r²SCAN+rVV10": -1.92, "rev-vdW-DF2": -1.5, "optB88-vdW": -1.7, "HSE06-D3(BJ)": -1.88, "ωB97M-V": -1.86, "spread": "0.42 eV (22%)"}, "vibrations": "calculated", "desorption": {"log10_prefactor_per_second_at_400_C": 18.1, "log10_rate_constant_per_second": {"r²SCAN+rVV10": [0.8, 4.7, 7.1], "rev-vdW-DF2": [4.8, 7.8, 9.7], "optB88-vdW": [3.0, 6.4, 8.5], "HSE06-D3(BJ)": [5.0, 7.4], "ωB97M-V": [1.4, 5.1, 7.5]}}}, "fastest_reaction_by_r²SCAN+rVV10_at_400_C": {"equation": "O–H* + MoO₂Cl₂ → O–MoO₂Cl* + HCl", "doubts": ["Some of these results are doubtful; see the notes after them."], "sort": "exchange of its Cl with the face's O–H", "lengths_at_its_top_Å": {"O–H, parting": 1.37, "H–Cl, forming": 1.44, "Mo–O, forming": 1.89}, "barrier_eV": {"r²SCAN+rVV10": 0.59, "rev-vdW-DF2": 0.48, "optB88-vdW": 0.54, "HSE06-D3(BJ)": 0.46, "ωB97M-V": 0.71, "spread": "0.25 eV (42%)"}, "reaction_energy_with_the_by_product_in_the_gas_eV": {"r²SCAN+rVV10": -1.02, "rev-vdW-DF2": -0.77, "optB88-vdW": -0.89, "HSE06-D3(BJ)": -1.1, "ωB97M-V": -1.01, "spread": "0.33 eV (32%)"}, "the_same_with_the_product_settled_to_a_lower_form_which_the_rates_do_not_use_eV": {"r²SCAN+rVV10": -1.22, "rev-vdW-DF2": -0.93, "optB88-vdW": -1.05, "HSE06-D3(BJ)": -1.31, "ωB97M-V": -1.21, "spread": "0.38 eV (31%)"}, "desorption_barrier_of_the_by_product_eV": {"r²SCAN+rVV10": 0.36, "rev-vdW-DF2": 0.33, "optB88-vdW": 0.36, "HSE06-D3(BJ)": 0.38, "ωB97M-V": 0.28, "spread": "0.10 eV (28%)"}, "vibrations": "calculated", "log10_prefactor_per_second_at_400_C": 12.4, "notes_on_the_results": {"doubts": ["An approximate top stands in for its transition state, so its rate is rough.", "Its top is a saddle that a separate search of ours found, and wasn't converged again here."]}}, "log10_rate_of_the_fastest_reaction_per_site_per_second": {"r²SCAN+rVV10": [4.2, 4.2, 4.1], "rev-vdW-DF2": [4.2, 4.2, 4.0], "optB88-vdW": [4.2, 4.2, 4.1], "HSE06-D3(BJ)": [4.2, 4.2, 4.1], "ωB97M-V": [4.2, 4.2, 4.1], "spread": [0.0, 0.0, 0.1]}, "other_reactions": [{"equation": "MoO₂Cl₂ → MoO₂Cl* + Cl*", "doubts": ["Some of these results are doubtful; see the notes after them."], "r²SCAN+rVV10": {"reaction_energy_eV": -1.87}, "notes_on_the_results": {"doubts": ["At 400 °C its product mostly falls back.", "One of its bonds parts where no saddle was located, so its saddle is that of another stage.", "Its saddle is very loose, or another motion's."]}}, {"equation": "O–H* + MoO₂Cl₂ → O–MoOCl₂(OH)*", "doubts": ["Some of these results are doubtful; see the notes after them."], "r²SCAN+rVV10": {"reaction_energy_eV": -1.96}, "notes_on_the_results": {"doubts": ["At 400 °C its product mostly falls back.", "Its reaction energy is that of a lower form of the product, to which no way was calculated."]}}], "notes_on_the_results": {"doubts": ["D3's coefficients for Mo switch near these structures, by a step of about 0.09 eV for each such atom, so HSE06-D3(BJ)'s values are less sure."]}}}, "inhibitor_on_the_clean_surfaces": {"Ir(111)": {"cell": "1.02 nm², 64 atoms before the gas, 3×3 k-points and 570 eV", "whole_molecule": {"held_by": "6 bonds between its C and the face's Ir and 1 bond between its N and the face's Ir", "shortest_distances_Å": {"its C to the face's Ir": 2.15, "its N to the face's Ir": 2.2}, "its_most_stretched_bond": "C–C, by 7%", "bader_charge_of_the_bound_molecule_e": -0.09, "binding_energy_eV": {"r²SCAN+rVV10": -2.91, "rev-vdW-DF2": -2.41, "optB88-vdW": -2.13, "spread": "0.78 eV (27%)"}, "vibrations": "calculated", "desorption": {"log10_prefactor_per_second_at_400_C": 20.3, "log10_rate_constant_per_second": {"r²SCAN+rVV10": [-7.2, -1.0, 2.8], "rev-vdW-DF2": [-2.3, 2.7, 5.9], "optB88-vdW": [0.3, 4.8, 7.6], "spread": [7.5, 5.8, 4.8]}}}, "fastest_reaction_by_r²SCAN+rVV10_at_400_C": {"equation": "aniline → NHPh* + H*, by N–H scission", "doubts": ["Some of these results are doubtful; see the notes after them."], "sort": "scission of its N–H bond", "lengths_at_its_top_Å": {"N–H, parting": 1.53}, "bader_charge_of_the_gas's_atoms_at_its_end_e": -0.44, "barrier_eV": {"r²SCAN+rVV10": 1.06, "rev-vdW-DF2": 0.98, "optB88-vdW": 1.0, "spread": "0.08 eV (8%)"}, "top_eV": {"r²SCAN+rVV10": -1.86, "rev-vdW-DF2": -1.43, "optB88-vdW": -1.13, "spread": "0.73 eV (39%)"}, "reaction_energy_eV": {"r²SCAN+rVV10": -2.31, "rev-vdW-DF2": -1.8, "optB88-vdW": -1.57, "spread": "0.74 eV (32%)"}, "vibrations": "calculated", "log10_prefactor_per_second_at_400_C": 13.4, "notes_on_the_results": {"doubts": ["By r²SCAN+rVV10 at 400 °C its H could return within a second, so its rate holds only if that H is carried off."]}}, "log10_rate_of_the_fastest_reaction_per_site_per_second": {"r²SCAN+rVV10": [4.8, 5.3, 5.3], "rev-vdW-DF2": [5.2, 5.3, 5.3], "optB88-vdW": [5.1, 5.3, 5.2], "spread": [0.4, 0.0, 0.1]}, "other_reactions": [{"equation": "aniline → C₆H₆N* + H*, by C–H scission", "doubts": ["Some of these results are doubtful; see the notes after them."], "r²SCAN+rVV10": {"reaction_energy_eV": -2.24}, "notes_on_the_results": {"doubts": ["Its reaction energy is that of a lower form of the product, to which no way was calculated."]}}]}, "HfO₂": {"cell": "1.19 nm², 105 atoms before the gas, 1×1 k-points and 540 eV", "whole_molecule": {"held_by": "1 bond between its N and the face's Hf and 1 hydrogen bond between its H and the face's O", "shortest_distances_Å": {"its N to the face's Hf": 2.45, "its H to the face's O": 1.93}, "bader_charge_of_the_bound_molecule_e": 0.05, "binding_energy_eV": {"r²SCAN+rVV10": -1.4, "rev-vdW-DF2": -1.18, "optB88-vdW": -1.42, "HSE06-D3(BJ)": -1.54, "ωB97M-V": -1.5, "spread": "0.36 eV (26%)"}, "vibrations": "calculated", "desorption": {"log10_prefactor_per_second_at_400_C": 18.1, "log10_rate_constant_per_second": {"r²SCAN+rVV10": [6.0, 8.7, 10.4], "rev-vdW-DF2": [8.1, 10.3, 11.7], "optB88-vdW": [5.8, 8.6, 10.3], "HSE06-D3(BJ)": [4.7, 7.7, 9.6], "ωB97M-V": [5.1, 8.0, 9.8], "spread": [3.4, 2.6, 2.1]}}}, "fastest_reaction_by_r²SCAN+rVV10_at_400_C": {"equation": "OH* + aniline → NHPh* + H₂O", "sort": "condensation of its N–H with the face's O–H group", "lengths_at_its_top_Å": {"N–H, parting": 1.44, "H–O, forming": 1.11, "Hf–N, forming": 2.28}, "barrier_eV": {"r²SCAN+rVV10": 1.07, "rev-vdW-DF2": 1.0, "optB88-vdW": 1.08, "HSE06-D3(BJ)": 1.08, "ωB97M-V": 1.2, "spread": "0.20 eV (19%)"}, "top_eV": {"r²SCAN+rVV10": -0.33, "rev-vdW-DF2": -0.18, "optB88-vdW": -0.34, "HSE06-D3(BJ)": -0.45, "ωB97M-V": -0.29, "spread": "0.27 eV (82%)"}, "reaction_energy_with_the_by_product_in_the_gas_eV": {"r²SCAN+rVV10": 0.28, "rev-vdW-DF2": 0.39, "optB88-vdW": 0.29, "HSE06-D3(BJ)": 0.1, "ωB97M-V": 0.25, "spread": "0.29 eV (104%)"}, "desorption_barrier_of_the_by_product_eV": {"r²SCAN+rVV10": 0.63, "rev-vdW-DF2": 0.58, "optB88-vdW": 0.65, "HSE06-D3(BJ)": 0.58, "ωB97M-V": 0.6, "spread": "0.07 eV (11%)"}, "vibrations": "calculated", "log10_prefactor_per_second_at_400_C": 13.3}, "log10_rate_of_the_fastest_reaction_per_site_per_second": {"r²SCAN+rVV10": [2.0], "rev-vdW-DF2": [0.3, 1.0, 1.2], "optB88-vdW": [1.1, 1.8, 2.0], "HSE06-D3(BJ)": [2.4, 3.2, 2.9], "ωB97M-V": [1.2, 2.0]}, "other_reactions": [{"equation": "aniline → aniline*, which only swaps a proton with the face", "doubts": ["Some of these results are doubtful; see the notes after them."], "r²SCAN+rVV10": {"reaction_energy_eV": -1.37}, "notes_on_the_results": {"doubts": ["At 400 °C its product mostly falls back.", "Its saddle is very loose, or another motion's.", "Bonds other than its own changed too, and the energies include that.", "Its product is the whole molecule again, so its energy is no scission's, and its rate is only that of the swap."]}}]}}, "inhibitor_layers": {"Ir(111)": {"form": "a layer of whole aniline molecules (aniline → aniline*)", "doubts": ["Some of these results are doubtful; see the notes after them."], "molecules_in_the_cell": 2, "height_Å": 2.8, "bonds_to_the_face": {"N–Ir": {"for_each_molecule": 1.0, "mean_Å": 2.21}, "C–Ir": {"for_each_molecule": 6.0, "mean_Å": 2.17}}, "share_of_the_face_hidden_from_above": 0.5, "widest_opening_from_above_Å": 5.9, "widest_opening_with_one_missing_Å": 8.2, "energy_of_adding_the_first_eV": {"r²SCAN+rVV10": -2.99, "rev-vdW-DF2": -2.49, "optB88-vdW": -2.2, "spread": "0.79 eV (26%)"}, "notes_on_the_results": {"doubts": ["The layer that we call full hides 50% of the face, not counting the face's own groups, and has an opening 5.9 Å wide. One more molecule can be added, and only our criterion on its energy stops the layer there."]}}, "HfO₂": {"form": "a layer of C₆H₆N from aniline, held by N–Hf bonds, in place of some of the face's OH (aniline + OH* → C₆H₆N* + H₂O)", "molecules_in_the_cell": 5, "molecules_per_nm2": 4.2, "height_Å": 4.2, "bonds_to_the_face": {"N–Hf": {"for_each_molecule": 1.6, "mean_Å": 2.26}}, "share_of_the_face_hidden_from_above": 0.95, "widest_opening_from_above_Å": 1.2, "widest_opening_with_one_missing_Å": 2.3, "face's_protons_left_in_the_cell": {"O–H": 3}, "energy_of_adding_the_first_eV": {"r²SCAN+rVV10": 0.23, "rev-vdW-DF2": 0.34, "optB88-vdW": 0.24, "HSE06-D3(BJ)": 0.04, "ωB97M-V": 0.19, "spread": "0.30 eV (130%)"}, "loss_by_heat": {"equation": "C₆H₆N* + H* → aniline", "doubts": ["Some of these results are doubtful; see the notes after them."], "top_eV": {"r²SCAN+rVV10": 0.67, "rev-vdW-DF2": 0.63, "optB88-vdW": 0.62, "HSE06-D3(BJ)": 0.66, "ωB97M-V": 0.67, "spread": "0.05 eV (7%)"}, "reaction_energy_with_the_by_product_in_the_gas_eV": {"r²SCAN+rVV10": 1.11, "rev-vdW-DF2": 0.84, "optB88-vdW": 1.06, "HSE06-D3(BJ)": 1.26, "ωB97M-V": 1.13, "spread": "0.42 eV (38%)"}, "vibrations": "calculated and estimated", "log10_rate_per_molecule_per_second": {"r²SCAN+rVV10": [4.8, 7.6, 9.0], "rev-vdW-DF2": [6.7, 8.4, 9.4], "optB88-vdW": [4.2, 7.2, 9.0], "HSE06-D3(BJ)": [3.6, 6.8, 8.6], "ωB97M-V": [3.7, 6.9, 8.7], "spread": [3.1, 1.6, 0.8]}, "notes_on_the_results": {"doubts": ["A stretch of its way has no located saddle, and a higher one may lie there.", "Its top has no imaginary vibration among the atoms that were moved, so it's very flat, or needs more of the face to move.", "The layer is crowded, in that its weakest molecule gains 0.5 eV less than a lone one in r²SCAN+rVV10. Any one molecule's loss can relieve that, so a fast loss may only thin the layer."]}}, "loss_by_H₂": {"equation": "C₆H₆N* + H₂ → aniline + H*", "doubts": ["Some of these results are doubtful; see the notes after them."], "top_eV": {"r²SCAN+rVV10": 0.98, "rev-vdW-DF2": 1.0, "optB88-vdW": 1.02, "HSE06-D3(BJ)": 0.96, "ωB97M-V": 1.02, "spread": "0.06 eV (6%)"}, "reaction_energy_with_the_by_product_in_the_gas_eV": {"r²SCAN+rVV10": 1.56, "rev-vdW-DF2": 1.39, "optB88-vdW": 1.67, "HSE06-D3(BJ)": 1.59, "ωB97M-V": 1.56, "spread": "0.28 eV (18%)"}, "vibrations": "calculated", "log10_rate_per_molecule_per_second": {"r²SCAN+rVV10": [-6.9, -4.4, -3.0], "rev-vdW-DF2": [-6.7, -4.5, -3.0], "optB88-vdW": [-7.7, -4.7, -3.2], "HSE06-D3(BJ)": [-6.9, -4.2, -2.8], "ωB97M-V": [-7.1, -4.7, -3.2], "spread": [1.0, 0.5, 0.4]}, "notes_on_the_results": {"doubts": ["A path with a saddle 0.15 eV lower was passed over, for its poorer product or its other stages.", "The layer is crowded, in that its weakest molecule gains 0.5 eV less than a lone one in r²SCAN+rVV10. Any one molecule's loss can relieve that, so a fast loss may only thin the layer."]}}, "notes_on_the_results": {"doubts": ["At 200 °C, with the inhibitor at 100 Pa and what it gives off at 0.1 Pa, this layer's free energy is about 1.2 eV a cell above that of the clean face, by r²SCAN+rVV10 and a lone molecule's thermal terms. So it would fill only with more of the inhibitor, or less of that gas."]}}}, "precursor_on_a_full_layer": {"Ir(111)": {"note": "These take the layer as given, though r²SCAN+rVV10 doesn't show it to stay at 400 or 550 °C.", "cell": "1.59 nm², with 128 atoms in the slab and its layer, 2×2 k-points and a cutoff of 570 eV", "not_searched": ["No further reaction was searched, since in the learned potential the precursor reacts freely with the face itself."], "whole_molecule": {"held_by": "bonding of its Mo to the face's Ir, bonding of its O to the face's Ir, bonding of its Cl to the face's Ir, hydrogen bonding of its O to an inhibitor's H and hydrogen bonding of its Cl to an inhibitor's H", "shortest_distances_Å": {"its Cl to the face's Ir": 2.49, "its O to the face's Ir": 2.12, "its Mo to the face's Ir": 2.38}, "height_of_its_Mo_above_the_undisturbed_layer's_highest_heavy_atom_Å": 0.1, "bader_charge_of_the_bound_molecule_e": -0.83, "binding_energy_eV": {"r²SCAN+rVV10": -2.86, "rev-vdW-DF2": -2.29, "optB88-vdW": -2.33, "spread": "0.57 eV (20%)"}, "vibrations": "estimated", "desorption": {"log10_prefactor_per_second_at_400_C": 17.9, "log10_rate_constant_per_second": {"r²SCAN+rVV10": [-8.9, -2.9, 0.9], "rev-vdW-DF2": [-3.5, 4.3], "optB88-vdW": [-3.9, 1.0, 4.1]}}}, "fastest_reaction_by_r²SCAN+rVV10_at_400_C": {"equation": "MoO₂Cl₂ → its products* (Mo–Cl parted)", "doubts": ["Some of these results are doubtful; see the notes after them."], "sort": "the reaction of a pose as DFT relaxed it", "vibrations": "estimated", "notes_on_the_results": {"doubts": ["No barrier was found on the path to its product, so its rate is an upper limit.", "That nothing hinders its way from the gas is the learned potential's finding alone."]}}, "log10_rate_of_the_fastest_reaction_per_site_per_second": {"r²SCAN+rVV10": [4.2, 4.2, 4.1], "rev-vdW-DF2": [4.2, 4.2, 2.7], "optB88-vdW": [4.2, 4.2, 2.9], "spread": [0.0, 0.0, 1.4]}, "other_reactions": [{"equation": "MoO₂Cl₂ → MoO₂Cl* + Cl*", "notes_on_the_results": {"doubts": ["At 400 °C its product mostly falls back."]}}]}, "HfO₂": {"note": "These take the layer as given, though r²SCAN+rVV10 doesn't show it to stay at 250 or 400 or 550 °C.", "cell": "1.19 nm², with 160 atoms in the slab and its layer, 1×1 k-points and a cutoff of 540 eV", "doubts": ["Some of these results are doubtful; see the notes after them."], "not_searched": ["The clean face's reaction O–H* + MoO₂Cl₂ → O–MoOCl₂(OH)* wasn't searched here."], "whole_molecule": {"held_by": "hydrogen bonding of its O to an inhibitor's H", "shortest_distances_Å": {"its O to an inhibitor's H": 2.2}, "height_of_its_Mo_above_the_undisturbed_layer's_highest_heavy_atom_Å": -0.7, "bader_charge_of_the_bound_molecule_e": -0.09, "binding_energy_eV": {"r²SCAN+rVV10": -0.51, "rev-vdW-DF2": -0.35, "optB88-vdW": -0.58, "HSE06-D3(BJ)": -0.58, "spread": "0.23 eV (45%)"}, "vibrations": "estimated", "desorption": {"log10_rate_constant_per_second": {"r²SCAN+rVV10": [12.8, "at once", "at once"], "rev-vdW-DF2": ["at once", "at once", "at once"], "optB88-vdW": [12.2, "at once", "at once"], "HSE06-D3(BJ)": [12.2, "at once", "at once"]}}}, "fastest_reaction_by_r²SCAN+rVV10_at_400_C": {"doubts": ["Some of these results are doubtful; see the notes after them."], "sort": "exchange of its Cl with the face's O–H", "lengths_at_its_top_Å": {"O–H, parting": 1.41, "H–Cl, forming": 1.42, "Mo–O, forming": 1.82}, "barrier_eV": {"r²SCAN+rVV10": 0.57, "rev-vdW-DF2": 0.69, "optB88-vdW": 0.66, "HSE06-D3(BJ)": 0.83, "spread": "0.26 eV (46%)"}, "top_eV": {"r²SCAN+rVV10": 0.05, "rev-vdW-DF2": 0.34, "optB88-vdW": 0.08, "HSE06-D3(BJ)": 0.24, "spread": "0.29 eV"}, "reaction_energy_with_the_by_product_in_the_gas_eV": {"r²SCAN+rVV10": 0.06, "rev-vdW-DF2": 0.25, "optB88-vdW": 0.05, "HSE06-D3(BJ)": 0.14, "spread": "0.20 eV"}, "vibrations": "calculated and from the clean face and estimated", "log10_prefactor_per_second_at_400_C": 10.7, "notes_on_the_results": {"doubts": ["Its saddle wasn't followed down to the reactants and the products.", "In the learned potential its products didn't keep the equation's bonds while they lay together on the surface, so only their energy apart is given.", "Other bonds changed too, or an inhibitor was pushed up, and the energies include that."]}}, "log10_rate_of_the_fastest_reaction_per_site_per_second": {"r²SCAN+rVV10": [-2.1, -2.1, -2.0], "rev-vdW-DF2": [-4.9, -4.2, -3.8], "optB88-vdW": [-2.4, -2.3, -2.2], "HSE06-D3(BJ)": [-4.0, -3.5, -3.2], "spread": [2.8, 2.1, 1.8]}, "other_reactions": [{"doubts": ["Some of these results are doubtful; see the notes after them."], "notes_on_the_results": {"doubts": ["At 400 °C its product mostly falls back.", "Its saddle wasn't followed down to the reactants and the products."]}}, {"doubts": ["Some of these results are doubtful; see the notes after them."], "r²SCAN+rVV10": {"top_eV": 0.21, "reaction_energy_with_the_by_product_in_the_gas_eV": -0.16}, "notes_on_the_results": {"doubts": ["Its saddle wasn't followed down to the reactants and the products.", "Its saddle is so flat that the precursor's and the reacting atoms' vibrations show no unstable mode, so it may be only a shoulder.", "Other bonds changed too, or an inhibitor was pushed up, and the energies include that."]}}], "notes_on_the_results": {"doubts": ["D3's coefficients for Mo switch near these structures, by a step of about 0.15 eV for each such atom, so HSE06-D3(BJ)'s values are less sure."]}}}, "precursor_on_a_layer_with_one_molecule_missing": {"Ir(111)": {"note": "These take the layer as given, though r²SCAN+rVV10 doesn't show it to stay at 400 or 550 °C.", "cell": "1.59 nm², with 114 atoms in the slab and its layer, 2×2 k-points and a cutoff of 570 eV", "not_searched": ["No further reaction was searched, since in the learned potential the precursor reacts freely with the face itself."], "whole_molecule": {"held_by": "bonding of its Mo to the face's Ir, bonding of its Cl to the face's Ir, bonding of its O to the face's Ir and hydrogen bonding of its O to an inhibitor's H", "shortest_distances_Å": {"its O to the face's Ir": 2.06, "its Cl to the face's Ir": 2.4, "its Mo to the face's Ir": 2.45}, "height_of_its_Mo_above_the_undisturbed_layer's_highest_heavy_atom_Å": 0.1, "bader_charge_of_the_bound_molecule_e": -0.62, "binding_energy_eV": {"r²SCAN+rVV10": -2.65, "rev-vdW-DF2": -2.09, "optB88-vdW": -2.09, "spread": "0.56 eV (21%)"}, "vibrations": "estimated", "desorption": {"log10_prefactor_per_second_at_400_C": 17.9, "log10_rate_constant_per_second": {"r²SCAN+rVV10": [-7.0, -1.4, 2.1], "rev-vdW-DF2": [-1.6, 2.8, 5.5], "optB88-vdW": [-1.6, 2.8, 5.5], "spread": [5.4, 4.2, 3.4]}}}, "fastest_reaction_by_r²SCAN+rVV10_at_400_C": {"equation": "MoO₂Cl₂ → MoO₂Cl* + Cl*", "doubts": ["Some of these results are doubtful; see the notes after them."], "sort": "scission of its Mo–Cl bond", "lengths_at_its_top_Å": {"Mo–Cl, parting": 2.48}, "barrier_eV": {"r²SCAN+rVV10": 0.55, "rev-vdW-DF2": 0.48, "optB88-vdW": 0.47, "spread": "0.08 eV (15%)"}, "top_eV": {"r²SCAN+rVV10": -2.1, "rev-vdW-DF2": -1.61, "optB88-vdW": -1.62, "spread": "0.49 eV (23%)"}, "reaction_energy_eV": {"r²SCAN+rVV10": -2.92, "rev-vdW-DF2": -2.3, "optB88-vdW": -2.25, "spread": "0.67 eV (23%)"}, "vibrations": "from the clean face and estimated", "log10_prefactor_per_second_at_400_C": 13.2, "notes_on_the_results": {"doubts": ["By r²SCAN+rVV10 at 400 °C its product mostly falls back, so its rate rests on the assumed further step, and would be higher if that is quicker, as when its parts move apart on the metal or one of them desorbs.", "Its saddle wasn't followed down to the reactants and the products."]}}, "log10_rate_of_the_fastest_reaction_per_site_per_second": {"r²SCAN+rVV10": [2.6, 2.2], "rev-vdW-DF2": [2.0, 1.7, 0.1], "optB88-vdW": [1.6, -0.2]}, "notes_on_the_results": {"doubts": ["The precursor binds less strongly here than on the full layer. That layer's pose was tried here too, less the missing molecule, and did worse than there."]}}, "HfO₂": {"note": "These take the layer as given, though r²SCAN+rVV10 doesn't show it to stay at 250 or 400 or 550 °C.", "cell": "1.19 nm², with 149 atoms in the slab and its layer, 1×1 k-points and a cutoff of 540 eV", "doubts": ["Some of these results are doubtful; see the notes after them."], "not_searched": ["The clean face's reaction O–H* + MoO₂Cl₂ → O–MoOCl₂(OH)* wasn't searched here.", "The products of scission of its Mo–Cl bond were only the bound precursor, with a bridging ligand."], "whole_molecule": {"held_by": "bonding of its Mo to the face's O, bonding of its O to the face's Hf and bonding of its Cl to the face's Hf", "shortest_distances_Å": {"its Mo to the face's O": 2.04, "its O to the face's Hf": 2.38}, "height_of_its_Mo_above_the_undisturbed_layer's_highest_heavy_atom_Å": -4.0, "bader_charge_of_the_bound_molecule_e": -0.22, "binding_energy_eV": {"r²SCAN+rVV10": -1.29, "rev-vdW-DF2": -0.87, "optB88-vdW": -1.14, "HSE06-D3(BJ)": -1.29, "spread": "0.42 eV (33%)"}, "vibrations": "estimated", "desorption": {"log10_prefactor_per_second_at_400_C": 18.3, "log10_rate_constant_per_second": {"r²SCAN+rVV10": [6.0, 8.7, 10.5], "rev-vdW-DF2": [10.0, 11.9, 13.0], "optB88-vdW": [7.4, 9.8, 11.4], "HSE06-D3(BJ)": [6.0, 8.8, 10.5], "spread": [4.0, 3.2, 2.5]}}}, "fastest_reaction_by_r²SCAN+rVV10_at_400_C": {"doubts": ["Some of these results are doubtful; see the notes after them."], "sort": "exchange of its Cl with the face's O–H", "lengths_at_its_top_Å": {"O–H, parting": 1.4, "H–Cl, forming": 1.44, "Mo–O, forming": 1.89}, "barrier_eV": {"r²SCAN+rVV10": 1.26, "rev-vdW-DF2": 1.03, "optB88-vdW": 1.05, "HSE06-D3(BJ)": 1.28, "spread": "0.25 eV (20%)"}, "top_eV": {"r²SCAN+rVV10": -0.03, "rev-vdW-DF2": 0.16, "optB88-vdW": -0.09, "HSE06-D3(BJ)": -0.01, "spread": "0.25 eV"}, "reaction_energy_with_the_by_product_in_the_gas_eV": {"r²SCAN+rVV10": -0.41, "rev-vdW-DF2": -0.22, "optB88-vdW": -0.4, "HSE06-D3(BJ)": -0.64, "spread": "0.42 eV (102%)"}, "vibrations": "calculated and from the clean face and estimated", "log10_prefactor_per_second_at_400_C": 13.2, "notes_on_the_results": {"doubts": ["Its own way in had a hump, which isn't counted, since in the learned potential another pose gets to the face more easily. No path between the two was searched.", "In DFT its products didn't keep the equation's bonds while they lay together on the surface, so only their energy apart is given.", "Other bonds changed too, or an inhibitor was pushed up, and the energies include that."]}}, "log10_rate_of_the_fastest_reaction_per_site_per_second": {"r²SCAN+rVV10": [-0.7, -0.8, -0.9], "rev-vdW-DF2": [-2.5, -2.2, -2.0], "optB88-vdW": [-0.1, -0.3, -0.5], "HSE06-D3(BJ)": [-0.9, -1.0, -1.0], "spread": [2.4, 1.5]}, "notes_on_the_results": {"doubts": ["Other bonds changed too, or an inhibitor was pushed up, and the energies include that.", "D3's coefficients for Mo switch near these structures, by a step of about 0.14 eV for each such atom, so HSE06-D3(BJ)'s values are less sure."]}}}, "comparison": {"about": "These are calculated steps on ideal slabs, and no forecast of whether or where a film grows, even where the methods agree. A rule that we built on such steps called 22 of 50 published cases of selective deposition rightly (44%), where always saying “no selectivity” gets 25. What follows comes from the same states as the rates above. The precursor's uptake is how often an empty site gains it for at least a second. Where the bound molecule stays that long, every collision is assumed to count, less any that a calculated saddle before that state turns back. Otherwise it's the collisions times the chance of its likeliest reaction that leaves its central atom there. It has a range where a product can fall back or carry that atom off, or where the whole molecule, if it ignored its neighbours, would fill most sites but leaves within a second, as the further step that uses that state up takes a second or no time. Where r²SCAN+rVV10 has a by-product leave within that second, its calculated exit is the further step, and gives no range. By our own criterion the inhibitor stays where a lone molecule takes the layer's form within 100 s at 100 Pa, and then can't return to the gas within a second. A form that loses an H to a metal, or an acidic one to a bare metallic nitride's N or a metal's adsorbed O (whose hop to the metal is assumed), stays instead unless it's over 0.2 eV uphill in free energy, with that H adsorbed or gone as H₂ at 0.1 Pa, and always where we lack the H's energy. The layer is then taken to be complete, unless heat removes one of its molecules, or takes one over the top of a scission on a metal (other than a β hydrogen's), within a second, which may only thin it, and the precursor then has no rate. Nor has it where a form that wouldn't last crosses such a top, or loses one of two fragments other than H, sooner than it returns to the gas. Otherwise, where no form stays the surface is taken to be clean, though a few molecules may still break there, and where only another form does, whose layer wasn't calculated, the precursor has no rate. A layer is full by our own cut-off on what a further molecule gains, and a missing molecule's site is as it was before the inhibitor came. Further bonds, cross-links and reactions of a molecule's leftover ligands are left out, and only a few sorts of loss were searched. A form that has given off a by-product is assumed not to return, though on a hydroxylated oxide it might, by taking a neighbouring OH's proton.", "the_inhibitor's_fate": {"Ir(111)": {"r²SCAN+rVV10": ["stays", "is thinned by heat", "stays in another form"], "rev-vdW-DF2": ["is thinned by heat", "stays in another form", "stays in another form"], "optB88-vdW": ["stays in another form", "stays in another form", "stays in another form"]}, "HfO₂": {"r²SCAN+rVV10": ["thins or decomposes", "thins or decomposes", "thins or decomposes"], "rev-vdW-DF2": ["thins or decomposes", "thins or decomposes", "thins or decomposes"], "optB88-vdW": ["thins or decomposes", "thins or decomposes", "thins or decomposes"], "HSE06-D3(BJ)": ["thins or decomposes", "thins or decomposes", "thins or decomposes"], "ωB97M-V": ["thins or decomposes", "thins or decomposes", "thins or decomposes"]}}, "log10_of_the_precursor's_uptake_on_Ir(111)_over_that_on_HfO₂": {"without the inhibitor": {"r²SCAN+rVV10": [0.0, 0.0, "-2.1 to 0.0"], "rev-vdW-DF2": [-0.1, "-3.4 to 0.0", "-5.8 to 0.1"], "optB88-vdW": [-0.3, "-3.9 to 0.0", "-6.3 to 0.0"], "spread": [0.3, 3.9, 4.2]}}, "at_400_C": {"the inhibitor": "By r²SCAN+rVV10, on Ir(111) the inhibitor is thinned by heat, and on HfO₂ it thins or decomposes. On Ir(111) the full layer's last molecule desorbs in about 10^-3 s. On Ir(111) a lone molecule also reacts with the face, which this layer of whole molecules leaves out. On HfO₂ heat removes a better-held molecule of the layer in very roughly 10^-8 s (C₆H₆N* + H* → aniline, +1.1 eV). What that leaves can differ from the calculated gap. By rev-vdW-DF2 and optB88-vdW, on Ir(111) it stays in another form.", "without the inhibitor": "By r²SCAN+rVV10, on Ir(111) the precursor is taken up by reacting (MoO₂Cl₂ → MoO₂Cl* + Cl*), at about 10^4 s⁻¹. On Ir(111) that uptake is an empty site's, but most sites hold the whole molecule, and so react at about 10^3 s⁻¹. On Ir(111) part of that reaction's way has no calculated top, so the rate may be too high. On HfO₂ the precursor is taken up by reacting (O–H* + MoO₂Cl₂ → O–MoO₂Cl* + HCl), at very roughly 10^4 s⁻¹. On HfO₂ the top is approximate, so the rate is rough. Its calculated uptake is within tenfold on the two by r²SCAN+rVV10, but left undecided between the two by rev-vdW-DF2 and optB88-vdW. It's over 1 s⁻¹ on both by all 3 methods."}}}